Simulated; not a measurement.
{"material": "K(110) on Ta₂C(01−11) (anti-CdI₂ structure)", "family": "metal films on conducting carbides and nitrides", "design": {"metal": "K(110)", "substrate": "Ta2C(01-11)"}, "interface": "K(110) on Ta₂C(01−11) (anti-CdI₂ structure)", "metal_structure": "bcc", "model": "A clean film on a clean face, at 0 K. It is strained to a common cell with at least six of its atoms to a layer, and never to a smaller one or a multiple of that, even where the two lattices match, so it usually meets the face at many different sites. The work of adhesion is the work to part them, or twice the metal's surface energy if that is less. The contact angle follows from it by the Young–Dupré equation.", "method": "r²SCAN+rVV10 with PAW at 450 eV, in the DFT code. The learned potential PET-MAD searched for the face's reconstruction and the film's placing, and DFT relaxed the lowest that it found, with the ceramic's lower half held and the film's outer layers rigid. There is no dipole correction. Each material's crystal and surface energy, and an insulator's band edges, were calculated once beforehand, and aren't among this design's timed runs.", "check_against_measurements": {"summary": "The work of adhesion was compared with published wetting, mostly read at second hand (Samsonov 1980, Xiao 1996, Nicholas 1998, Frage 2002, and others). Nearly all is of liquid drops, whose works were divided by 0.78, the median ratio of the liquids' measured tensions to the calculated surface energies. Only six pairs on these crystals were scored, too few for a verdict. Changes between Ag, Cu, Co and Ni on TiN were 0.89 J/m² off, against 1.68 for predicting none. The one change of substrate was 2.7 J/m² off, against a single doubtful angle for Co on ZrN, so the least change is supported only for a change of metal. On TiN and TiC, Ag, Cu, Co and Sn came out 0.5 to 1.2 J/m² too high. Pairs that reacted in the laboratory or were disputed were left out, though some are allowed here, such as Co on TiC. The angle was not scored, and the height is unchecked. Those six are all on the rock salt structure. Two that were found later, Cu on Mo₂C and Ag on Ti₂SnC, were missed by 0.1 and 0.2 J/m². The second was calculated to wet fully, so its value is just twice silver's surface energy. The other structures are unchecked, as are films of Sb, Bi and compounds.", "properties": {"work of adhesion": {"bar": "missed, with an error in a change of 1.30 J/m² where at most 0.45 was allowed, on 4 independent changes where 8 were needed", "least_change_taken_as_resolved": "1.5 J/m²"}}}, "work_of_adhesion_J_per_m2": 0.26, "work_to_part_J_per_m2": 0.94, "work_to_part_before_sides_relax_J_per_m2": 0.96, "work_to_part_by_PET_MAD_J_per_m2": 0.75, "contact_angle_degrees": 0, "metal_surface_energy_J_per_m2": 0.13, "ceramic_surface_energy_mean_of_both_faces_J_per_m2": 3.0, "first_layer_above_highest_ceramic_atom_angstrom": 2.95, "first_layer_to_nearest_ceramic_atom": {"K–Ta": {"least_angstrom": 3.24, "mean_angstrom": 3.43}, "K–C": {"least_angstrom": 2.94, "mean_angstrom": 3.41}}, "in_the_top_angstrom_of_a_cell_of_the_bare_face": "1 C and 2 Ta", "area_angstrom2": 122.0, "film_principal_strains": [0.0581, -0.033], "angle_as_laid_between_film_shortest_in_plane_bond_and_face_shortest_repeat_degrees": 12.0, "k_mesh": [4, 2, 1], "crystals": ["Ta₂C is indexed in P-3m1, with a = 3.103 Å, c = 4.933 Å, as DFT relaxed it. It started from the Crystallography Open Database's entry 8101059, which PET-MAD relaxed first."], "structure_relaxed_by_PET_MAD": {"cell_angstrom": [[-4.654, -5.617, 0.0], [12.411, -11.234, 0.0], [0.0, 0.0, 32.581]], "elements": ["Ta", "Ta", "Ta", "Ta", "Ta", "Ta", "Ta", "C", "C", "C", "C", "C", "C", "C", "Ta", "Ta", "Ta", "Ta", "Ta", "Ta", "Ta", "Ta", "Ta", "Ta", "Ta", "Ta", "Ta", "Ta", "C", "C", "C", "C", "C", "C", "C", "Ta", "Ta", "Ta", "Ta", "Ta", "Ta", "Ta", "Ta", "Ta", "Ta", "Ta", "Ta", "Ta", "Ta", "C", "C", "C", "C", "C", "C", "C", "Ta", "Ta", "Ta", "Ta", "Ta", "Ta", "Ta", "Ta", "Ta", "Ta", "Ta", "Ta", "Ta", "Ta", "C", "C", "C", "C", "C", "C", "C", "Ta", "Ta", "Ta", "Ta", "Ta", "Ta", "Ta", "K", "K", "K", "K", "K", "K", "K", "K", "K", "K", "K", "K", "K", "K", "K", "K", "K", "K", "K", "K", "K", "K", "K", "K"], "positions_angstrom": [[0.0, -4.563, 5.564], [4.655, -10.181, 5.564], [3.103, -4.563, 5.564], [-3.102, -4.563, 5.564], [7.757, -10.181, 5.564], [1.552, -10.181, 5.564], [10.86, -10.181, 5.564], [-1.551, -3.072, 5.5], [3.103, -8.689, 5.5], [1.552, -3.072, 5.5], [7.757, -14.306, 5.5], [6.206, -8.689, 5.5], [0.0, -8.689, 5.5], [9.309, -8.689, 5.5], [0.0, -1.592, 5.847], [4.654, -7.21, 5.847], [-1.551, -7.21, 5.847], [9.309, -12.827, 5.847], [7.757, -7.21, 5.847], [1.552, -7.21, 5.847], [6.206, -12.827, 5.847], [-1.552, -3.292, 7.819], [3.102, -8.91, 7.819], [1.551, -3.292, 7.819], [7.757, -14.527, 7.819], [6.205, -8.91, 7.819], [-0.0, -8.91, 7.819], [9.308, -8.91, 7.819], [-0.0, -1.761, 7.987], [4.654, -7.378, 7.987], [-1.551, -7.378, 7.987], [9.308, -12.995, 7.987], [7.757, -7.378, 7.987], [1.551, -7.378, 7.987], [6.206, -12.995, 7.987], [10.86, -11.466, 8.174], [3.103, -5.849, 8.174], [-3.103, -5.849, 8.174], [7.757, -11.466, 8.174], [6.206, -5.849, 8.174], [-0.0, -5.849, 8.174], [4.654, -11.466, 8.174], [-0.01, -2.005, 10.192], [4.65, -7.622, 10.184], [-1.552, -7.624, 10.187], [9.304, -13.227, 10.181], [7.762, -7.622, 10.185], [1.55, -7.619, 10.187], [6.212, -13.229, 10.187], [10.858, -11.708, 10.39], [3.102, -6.091, 10.38], [-3.105, -6.096, 10.377], [7.757, -11.702, 10.391], [6.207, -6.092, 10.362], [-0.001, -6.094, 10.384], [4.655, -11.709, 10.386], [-1.55, -4.578, 10.491], [3.104, -10.192, 10.498], [1.548, -4.577, 10.512], [7.754, -15.813, 10.483], [6.205, -10.192, 10.517], [4.652, -4.574, 10.497], [9.306, -10.194, 10.51], [10.865, -11.842, 12.526], [3.112, -6.239, 12.5], [-3.113, -6.228, 12.495], [7.767, -11.841, 12.529], [6.206, -6.244, 12.466], [-0.021, -6.238, 12.507], [4.644, -11.858, 12.511], [-1.556, -4.729, 12.802], [3.097, -10.355, 12.808], [1.549, -4.745, 12.81], [7.756, -15.953, 12.792], [6.201, -10.348, 12.812], [4.661, -4.742, 12.801], [9.314, -10.33, 12.814], [0.003, -3.264, 12.808], [4.644, -8.872, 12.796], [3.108, -3.272, 12.801], [9.31, -14.494, 12.737], [7.75, -8.865, 12.804], [1.549, -8.88, 12.784], [6.221, -14.474, 12.765], [9.577, -18.293, 15.831], [9.335, -23.05, 15.672], [13.858, -22.773, 15.627], [13.558, -27.622, 15.738], [17.559, -26.442, 15.876], [5.131, -19.41, 15.957], [7.486, -16.747, 19.667], [7.276, -21.424, 19.627], [11.691, -20.531, 19.532], [11.414, -25.283, 19.518], [15.763, -24.343, 19.648], [15.47, -29.0, 19.736], [9.668, -18.558, 23.332], [9.409, -23.239, 23.332], [13.805, -22.302, 23.332], [13.546, -26.983, 23.332], [17.942, -26.047, 23.332], [5.272, -19.494, 23.332], [7.599, -16.685, 27.081], [7.341, -21.366, 27.081], [11.736, -20.43, 27.081], [11.478, -25.111, 27.081], [15.873, -24.175, 27.081], [15.615, -28.856, 27.081]]}, "structure_relaxed_by_DFT": {"cell_angstrom": [[-4.654, -5.617, 0.0], [12.411, -11.234, 0.0], [0.0, 0.0, 32.581]], "elements": ["Ta", "Ta", "Ta", "Ta", "Ta", "Ta", "Ta", "C", "C", "C", "C", "C", "C", "C", "Ta", "Ta", "Ta", "Ta", "Ta", "Ta", "Ta", "Ta", "Ta", "Ta", "Ta", "Ta", "Ta", "Ta", "C", "C", "C", "C", "C", "C", "C", "Ta", "Ta", "Ta", "Ta", "Ta", "Ta", "Ta", "Ta", "Ta", "Ta", "Ta", "Ta", "Ta", "Ta", "C", "C", "C", "C", "C", "C", "C", "Ta", "Ta", "Ta", "Ta", "Ta", "Ta", "Ta", "Ta", "Ta", "Ta", "Ta", "Ta", "Ta", "Ta", "C", "C", "C", "C", "C", "C", "C", "Ta", "Ta", "Ta", "Ta", "Ta", "Ta", "Ta", "K", "K", "K", "K", "K", "K", "K", "K", "K", "K", "K", "K", "K", "K", "K", "K", "K", "K", "K", "K", "K", "K", "K", "K"], "positions_angstrom": [[0.0, -4.563, 5.564], [4.655, -10.181, 5.564], [3.103, -4.563, 5.564], [-3.102, -4.563, 5.564], [7.757, -10.181, 5.564], [1.552, -10.181, 5.564], [10.86, -10.181, 5.564], [-1.551, -3.072, 5.5], [3.103, -8.689, 5.5], [1.552, -3.072, 5.5], [7.757, -14.306, 5.5], [6.206, -8.689, 5.5], [0.0, -8.689, 5.5], [9.309, -8.689, 5.5], [0.0, -1.592, 5.847], [4.654, -7.21, 5.847], [-1.551, -7.21, 5.847], [9.309, -12.827, 5.847], [7.757, -7.21, 5.847], [1.552, -7.21, 5.847], [6.206, -12.827, 5.847], [-1.552, -3.292, 7.819], [3.102, -8.91, 7.819], [1.551, -3.292, 7.819], [7.757, -14.527, 7.819], [6.205, -8.91, 7.819], [-0.0, -8.91, 7.819], [9.308, -8.91, 7.819], [0.0, -1.761, 7.987], [4.654, -7.378, 7.987], [-1.551, -7.378, 7.987], [9.308, -12.995, 7.987], [7.757, -7.378, 7.987], [1.551, -7.378, 7.987], [6.206, -12.995, 7.987], [10.86, -11.466, 8.174], [3.103, -5.849, 8.174], [-3.103, -5.849, 8.174], [7.757, -11.466, 8.174], [6.206, -5.849, 8.174], [0.0, -5.849, 8.174], [4.654, -11.466, 8.174], [-0.005, -2.002, 10.162], [4.653, -7.616, 10.152], [-1.552, -7.618, 10.156], [9.307, -13.224, 10.156], [7.764, -7.616, 10.156], [1.55, -7.615, 10.155], [6.212, -13.224, 10.155], [10.856, -11.698, 10.351], [3.1, -6.081, 10.34], [-3.104, -6.085, 10.338], [7.757, -11.692, 10.354], [6.205, -6.079, 10.328], [-0.001, -6.084, 10.341], [4.655, -11.693, 10.344], [-1.552, -4.559, 10.505], [3.101, -10.168, 10.508], [1.547, -4.557, 10.518], [7.754, -15.794, 10.494], [6.204, -10.169, 10.517], [4.65, -4.554, 10.511], [9.306, -10.171, 10.513], [10.859, -11.86, 12.5], [3.104, -6.258, 12.474], [-3.113, -6.253, 12.471], [7.76, -11.852, 12.503], [6.205, -6.256, 12.445], [-0.014, -6.258, 12.478], [4.646, -11.864, 12.48], [-1.559, -4.769, 12.83], [3.095, -10.38, 12.834], [1.546, -4.778, 12.841], [7.755, -15.992, 12.815], [6.198, -10.368, 12.832], [4.657, -4.773, 12.832], [9.313, -10.359, 12.844], [-0.003, -3.272, 12.8], [4.642, -8.871, 12.779], [3.1, -3.276, 12.788], [9.308, -14.502, 12.726], [7.75, -8.866, 12.787], [1.545, -8.881, 12.778], [6.214, -14.481, 12.731], [9.634, -18.25, 15.872], [9.329, -23.008, 15.691], [13.746, -22.656, 15.645], [13.515, -27.685, 15.697], [17.706, -26.494, 15.832], [5.203, -19.43, 16.001], [7.517, -16.725, 19.701], [7.301, -21.399, 19.666], [11.691, -20.498, 19.544], [11.417, -25.249, 19.457], [15.782, -24.33, 19.603], [15.509, -28.946, 19.714], [9.66, -18.572, 23.366], [9.402, -23.253, 23.366], [13.797, -22.317, 23.366], [13.539, -26.998, 23.366], [17.934, -26.062, 23.366], [5.264, -19.508, 23.366], [7.592, -16.7, 27.115], [7.333, -21.381, 27.115], [11.729, -20.445, 27.115], [11.47, -25.126, 27.115], [15.866, -24.189, 27.115], [15.607, -28.87, 27.115]]}, "work_of_adhesion_is_capped": "The calculated work to part is larger than the metal's own work of cohesion, so the work of adhesion is the latter. The work to part is the interface's, and a margin of under about 0.1 J/m² doesn't settle which would break first.", "run_times": ["search of a film's placings with PET-MAD (108 atoms): 53 s on 16 vCPUs (AMD EPYC).", "r²SCAN+rVV10 relaxation of a slab, 5 runs (24 to 108 atoms): 20 to 585 s each on 16 vCPUs (AMD EPYC, Intel Xeon)."]}